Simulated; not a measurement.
{"formula": "YBr", "space_group": "R-3m", "property": "magnetic ground state among collinear orders", "method": {"name": "r²SCAN+rVV10", "program": "dft", "known_error": "On insulators without a U in our tests, it told rightly whether a magnet has a net moment or is an antiferromagnet in 124 of 135, missed measured ordered moments by 0.4 μB on average, and gave an order to 9 of 22 that really have none. Its competing phases and elements may have used any of our builds. Put on one zero, their energies agreed within 0.13 meV per atom in nine of ten, but about one magnetic run in fifty ended in another state."}, "notes": ["The moments are spins alone, and a site's is that within a sphere whose radius is about 0.4 of its atom's shortest bond."], "caution": "Some of these results are doubtful; see the notes after them.", "values": {"magnetic_order": "antiferromagnetic", "kind_of_order_is_decided_in_this_method": true, "net_moment_μB_per_formula_unit": 0.0, "site_moments_μB": {"Y": [0.14, -0.14]}, "list_of_orders": [{"order": "the ground state's order (spins opposed in all of the Y–Y pairs at 3.52 Å, all at 5.18 Å and all at 7.31 Å)", "energy_meV_per_magnetic_atom": -4.6}, {"order": "spins opposed in all of the Y–Y pairs at 3.52 Å, all at 5.18 Å and none at 7.31 Å", "energy_meV_per_magnetic_atom": -4.3}, {"order": "parallel spins (0.3 μB on Y)", "energy_meV_per_magnetic_atom": 0}, {"order": "spins opposed in none of the Y–Y pairs at 3.52 Å, none at 5.18 Å and all at 7.31 Å (0.3 μB on Y)", "energy_meV_per_magnetic_atom": 1.8}]}, "structure": {"cell": {"a": 3.778, "c": 29.42}, "sites": [["Y", "6c", 0, 0, 0.2138], ["Br", "6c", 0, 0, 0.3881]], "relaxed_in": "r²SCAN+rVV10", "starting_structure": "a calculated one, made by putting other elements into a structure from the Materials Project or the Crystallography Open Database and relaxing it with the learned potential PET-OMat"}, "ground_state": {"method": "r²SCAN+rVV10", "program": "dft", "energy_above_hull_meV_per_atom": 4}, "notes_on_the_results": {"notes": ["By their coarse meshes of k-points, the list's energies can be several meV off.", "Spins are opposed in all of the Y–Y pairs at 3.53 Å and in none at 3.78 Å. The spins form alternating (001) layers, 2.8 to 7.0 Å apart.", "This is the lowest state found from ten collinear starts. The list's distances and energies, per Y, are from rougher runs with fewer k-points, on the structure relaxed from parallel spins. With the two compared states relaxed and with the full k-points, this state lies 5.9 meV per Y below parallel spins. The list leaves out further states, from +6.2 up. In the list, the states at 0 and +1.8 are metals.", "Where a spin is spread over several atoms, as here, the gap in r²SCAN+rVV10 was typically about half of HSE06's in our tests."]}}